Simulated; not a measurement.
{"formula": "C10H16BrCuN4Se2", "space_group": "C2/c", "property": "effective masses", "method": {"name": "r²SCAN+rVV10 without spin–orbit coupling or phonons, as the bare bands' conductivity masses, averaged over each edge's carriers at 300 K", "program": "The DFT code and BoltzTraP2 26.3.1"}, "notes": ["A carrier's mass is the harmonic mean over directions.", "The distance to the next band is the least at one k-point, among the states within 0.1 eV of the edge.", "Values are capped at 50 mₑ. A heavier mass is only rough, and the interpolation's noise can make it far too light.", "Coordinates of k are in the reciprocal axes of the conventional cell.", "The remaining notes are on the crystal's structure and ground state.", "r²SCAN binds monovalent Cu in halides too weakly against divalent Cu and the metal, by 0.3 to 0.5 eV for each Cu atom in our tests against measurement. So it makes the real CuCl, CuBr and CuI unstable, and halides with less Cu too stable.", "r²SCAN+rVV10 puts Cu's and Ag's filled d levels too high, so such a compound's gap is typically 0.6 to 1.1 eV too narrow, and can close."], "values": {"electron_mass_mₑ": 4.5, "electron_masses_by_direction_mₑ": {"along b": 3.4, "at 7° from a": 4.3, "at 7° from the normal to the ab plane": 6.7}, "electron_density_of_states_mass_mₑ": 7.4, "effective_density_of_conduction_states_at_300_K_per_cm3": 5e+20, "conduction_bottom_at": "zone-boundary point k = (0.5, 0.5, 0)", "distance_to_the_next_conduction_band_eV": 0.0, "hole_mass_mₑ": 6.3, "hole_masses_by_direction_mₑ": {"along b": 2.2, "at 14° from the normal to the ab plane": "over 50", "at 14° from a": "over 50"}, "hole_density_of_states_mass_mₑ": 12, "effective_density_of_valence_states_at_300_K_per_cm3": 1.1e+21, "valence_top_at": "zone-boundary point k = (0.5, 0.5, 0)", "distance_to_the_next_valence_band_eV": 0.0}, "structure": {"cell": {"a": 9.991, "b": 10.302, "c": 14.516, "beta": 99.72}, "sites": [["N", "8f", 0.0068, 0.0947, 0.1379], ["N", "8f", 0.2069, 0.0686, 0.4168], ["H", "8f", -0.0032, 0.3008, 0.3379], ["H", "8f", 0.0868, 0.4554, 0.5822], ["H", "8f", 0.1367, 0.46, 0.4693], ["H", "8f", 0.165, -0.0081, 0.219], ["H", "8f", 0.1951, 0.0388, 0.1067], ["H", "8f", 0.1733, 0.4063, 0.0471], ["H", "8f", 0.2001, 0.1576, 0.1953], ["H", "8f", 0.2715, 0.2658, 0.4054], ["Cu", "4e", 0, 0.7607, 0.25], ["C", "8f", 0.0533, 0.2148, 0.3626], ["C", "8f", 0.0874, 0.0044, 0.395], ["C", "8f", 0.1505, 0.069, 0.1667], ["C", "8f", 0.1638, 0.5116, 0.0426], ["C", "8f", 0.1874, 0.1986, 0.3961], ["Se", "8f", 0.0598, 0.1744, 0.9038], ["Br", "4e", 0, 0.5277, 0.25]], "relaxed_in": "r²SCAN+rVV10", "starting_structure": "a measured one from the Crystallography Open Database"}, "ground_state": {"method": "r²SCAN+rVV10", "program": "dft", "energy_above_hull_meV_per_atom": 188, "magnetic_order": "none"}, "notes_on_the_results": {"notes": ["Holes, whose edge lies at the zone-boundary point k = (0.5, 0.5, 0): 2.19 mₑ along b, 75 at 14° from the normal to the ab plane and 260 at 14° from a, with a harmonic mean of 6.32. Their density-of-states mass, with all bands and valleys, is 12.4 mₑ. At the edge's own wavevector, the next band lies 0.02 eV lower. Among the states within 0.1 eV of the edge, that vertical distance falls to zero.", "The remaining notes are on the crystal's structure and ground state.", "Its volume ends 5% smaller than in the measured structure from which it began. The calculation leaves out thermal and zero-point expansion."], "on_the_method": {"known_error": "We have no test on crystals of molecules or on bands as narrow as its electrons' and holes', whose masses depend strongly on the functional, and whose real carriers often hop as small polarons."}}, "run_times": {"this_property": ["r²SCAN+rVV10 single point with band energies, 5 runs (68 atoms, 16 k-points): from 21 s (bands at 23 k-points) to 5.1 min (bands at 320 k-points) on 16 vCPUs (Intel Xeon), summing to 12 min.", "BoltzTraP2, band interpolation and Boltzmann transport (68 atoms, 12 bands, 434 irreducible k-points): 3 s on 4 vCPUs (Intel Xeon).", "Together these used 3.1 vCPU-hours."]}}